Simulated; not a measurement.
{"formula": "Ru2ZrGe", "space_group": "Fm-3m", "property": "band gap", "method": {"name": "HSE06, without phonons or spin–orbit coupling, but for the values that name the coupling", "program": "dft"}, "notes": ["The change that spin–orbit coupling makes to the gap is from HSE06 made self-consistent with it."], "values": {"band_gap_eV": 0.64, "gap_type": "indirect", "valence_top_at": "Γ", "conduction_bottom_at": "X", "least_direct_gap_eV": 0.7, "least_direct_gap_at": "Γ", "band_gap_with_spin_orbit_eV": 0.61, "least_direct_gap_with_spin_orbit_eV": 0.66}, "structure": {"cell": {"a": 6.245}, "sites": [["Ru", "8c", 0.25, 0.25, 0.25], ["Zr", "4a", 0, 0, 0], ["Ge", "4b", 0.5, 0.5, 0.5]], "relaxed_in": "r²SCAN", "starting_structure": "a calculated one from the Materials Project"}, "ground_state": {"method": "r²SCAN", "program": "dft", "energy_above_hull_meV_per_atom": 0, "band_gap_eV": 0.12, "magnetic_order": "none"}, "notes_on_the_results": {"on_the_method": {"known_error": "In our tests on 13 compounds of Ru, Rh or Os without moments, to which it gave under 2.3 eV, HSE06's gap was always wider than the measured one, by 0.35 eV on average."}}, "run_times": {"this_property": ["HSE06 single point (4 atoms, 6×6×6 k-mesh): 7 s on 16 vCPUs (AMD EPYC).", "HSE06 single point with band energies (4 atoms, 6×6×6 k-mesh, bands at 2 k-points): 8 s on 16 vCPUs (AMD EPYC).", "r²SCAN+SOC single point with band energies (4 atoms, 6×6×6 k-mesh, with a search for the band edges over many further k-points): 7 s on 4 vCPUs (AMD EPYC).", "HSE06+SOC single point (4 atoms, 6×6×6 k-mesh): 26 s on 16 vCPUs (AMD EPYC).", "HSE06+SOC single point with band energies (4 atoms, 6×6×6 k-mesh, bands at 2 k-points): 47 s on 16 vCPUs (AMD EPYC).", "Together these used 24 vCPU-minutes."]}}